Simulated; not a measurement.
{"formula": "ScFeRuP2", "space_group": "I-4m2", "property": "relaxed structure and formation energy", "method": {"name": "r²SCAN", "program": "dft", "known_error": "On compounds other than oxides and halides in our tests, it missed measured formation enthalpies by 0.06 eV per atom and volumes by 1.6% on average. Its competing phases and elements may have used any of our builds. Put on one zero, their energies agreed within 0.13 meV per atom in nine of ten, but about one magnetic run in fifty ended in another state."}, "notes": ["A learned potential took the relaxation's first steps, and DFT finished it. No distortion of lower symmetry was looked for, except any that an order of spins or orbitals brings, so the crystal may be unstable against one.", "The hull is built from a list of measured and predicted phases of these elements, in the same method. Most of those were relaxed by a learned potential and then loosely by DFT, which in a few left the potential's cell as it was.", "In our tests the cohesive energies of 22 transition metals missed by 0.4 eV per atom on average, and a compound carries its elements' errors in proportion.", "The states at the Fermi level are averaged over about 0.1 eV.", "Our list of phases has no other structure of this formula, so none was compared.", "r²SCAN puts the magnetic metals Cr, Fe and Co too low in energy beside many of their compounds, so one that has been made can seem unstable, most of all where that element is among its competing phases. In our tests, the formation energies of CoSb, Co₂P, Zr₂Co, HfCo₂, FeGe, FeSi and Cr₃Si lay about 0.1 to 0.2 eV per atom above measured ones, but those of Pt's alloys with Cr or Fe (CrPt₃, FePt, FePt₃ and Fe₃Pt) lay about as far below."], "structure": {"cell": {"a": 3.864, "c": 9.193}, "sites": [["Sc", "2a", 0, 0, 0], ["Fe", "2c", 0, 0.5, 0.25], ["Ru", "2d", 0, 0.5, 0.75], ["P", "4e", 0, 0, 0.3764]], "relaxed_in": "r²SCAN", "before_relaxation": {"source": "a calculated one from the Alexandria database", "space_group": "I-4m2", "cell": {"a": 3.893, "c": 9.226}, "sites": [["Sc", "2a", 0, 0, 0], ["Fe", "2c", 0, 0.5, 0.25], ["Ru", "2d", 0, 0.5, 0.75], ["P", "4e", 0, 0, 0.3771]]}}, "values": {"formation_energy_eV_per_atom": -0.902, "energy_above_hull_meV_per_atom": 55, "cohesive_energy_eV_per_atom": 5.25, "band_gap_eV": 0.0, "states_at_fermi_level_per_eV_per_atom": 0.43, "unenhanced_sommerfeld_coefficient_mJ_per_K2_per_mol_of_atoms": 1.02, "density_g_per_cm3": 6.38, "volume_Å3_per_atom": 13.73, "magnetic_order": "none", "dimensions_of_bonding": 3, "is_polar": false, "nearest_neighbours_Å": {"Fe–P": 2.25, "Ru–P": 2.25, "Sc–P": 2.96}, "neighbours": {"Sc": "8 P at 2.96 Å, 4 Fe at 3.00 Å and 4 Ru at 3.00 Å [2 more P at 3.46 Å]", "Fe": "4 P at 2.25 Å, 4 Ru at 2.73 Å and 4 Sc at 3.00 Å [FeP₄ tetrahedron, angles 105 to 118°]", "Ru": "4 P at 2.25 Å, 4 Fe at 2.73 Å and 4 Sc at 3.00 Å [RuP₄ tetrahedron, angles 105 to 118°]", "P": "2 Fe at 2.25 Å, 2 Ru at 2.25 Å, 1 P at 2.27 Å and 4 Sc at 2.96 Å"}, "shortest_distances_of_other_pairs_Å": {"Sc–Sc": 3.86, "Fe–Fe": 3.86, "Ru–Ru": 3.86}, "lowest_mixture_of_other_formulas": [{"formula": "ScRu2P2", "space_group": "I4/mmm", "share_of_atoms": 0.5, "formation_energy_eV_per_atom": -1.043, "structure_is_by_analogy": true}, {"formula": "Fe3P", "space_group": "I-4", "share_of_atoms": 0.2, "formation_energy_eV_per_atom": -0.264, "structure_is_from": "the Materials Project"}, {"formula": "ScP", "space_group": "Fm-3m", "share_of_atoms": 0.2, "formation_energy_eV_per_atom": -1.693, "structure_is_from": "the Materials Project"}, {"formula": "FeP", "space_group": "Pnma", "share_of_atoms": 0.1, "formation_energy_eV_per_atom": -0.45, "structure_is_from": "the Materials Project"}], "energy_above_that_mixture_meV_per_atom": 55}, "notes_on_the_results": {"notes": ["Through its 8 P, Sc shares faces with 4 Sc, edges with 4 Sc, 4 Fe and 4 Ru, and corners with 8 Fe and 8 Ru. Through its 4 P, Fe shares edges with 4 Sc and 4 Ru, and corners with 8 Sc and 4 Fe (Fe–P–Fe 118°). Through its 4 P, Ru shares edges with 4 Sc and 4 Fe, and corners with 8 Sc and 4 Ru (Ru–P–Ru 118°).", "The formation energy is relative to hcp Sc (ferromagnetic in r²SCAN, unlike the real metal; the moments lower that metal by about 40 meV per Sc atom), ferromagnetic bcc Fe, hcp Ru and black P (measured enthalpies usually start from red P or else from white P, which lies higher).", "No lower state came from starting with parallel or opposed spins."]}, "run_times": {"relaxation_and_ground_state": ["The learned potential PET-OMat, first guess at the structure, which DFT may not use (5 atoms): 10 s on 4 vCPUs (AMD EPYC).", "r²SCAN single point, 14 runs: from 5 s (5 atoms, 512 k-points, light settings) to 27 s (10 atoms, 256 k-points, spin-polarised, light settings) on 4 vCPUs (AMD EPYC), summing to 2.9 min.", "r²SCAN single point, 2 runs (10 atoms, 256 k-points, spin-polarised, light settings): 13 to 14 s each on 16 vCPUs (AMD EPYC).", "r²SCAN relaxation, 3 runs (5 atoms): from 11 s (576 k-points, 5 steps) to 27 s (512 k-points, spin-polarised, 7 steps) on 4 vCPUs (AMD EPYC), summing to 62 s.", "r²SCAN single point with band energies (5 atoms, 600 k-points, bands at 284 k-points): 17 s on 4 vCPUs (AMD EPYC).", "Together these used 25 vCPU-minutes."]}}